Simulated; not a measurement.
{"formula": "ZrNb2Co", "space_group": "P2_1/m", "property": "plasma frequency and Fermi velocity", "method": {"name": "r²SCAN", "program": "The DFT code and BoltzTraP2 26.3.1", "known_error": "In our tests on 28 metals, its plasma frequencies missed the measured ones by 13% in the median and were mostly too high, most of all in the magnets Fe and FeSn, at 1.7 and 2.6 times the measured."}, "notes": ["BoltzTraP2 interpolated the bands from 1164 irreducible k-points. The sums over the Fermi surface are at 300 K, without spin–orbit coupling. The plasma frequency is Drude's, unscreened. All electrons are taken to have one mean free path λ, which isn't calculated. Correlations that make electrons heavier are left out.", "The remaining notes are on the crystal's structure and ground state.", "r²SCAN puts the magnetic metals Cr, Fe and Co too low in energy beside many of their compounds, so one that has been made can seem unstable, most of all where that element is among its competing phases."], "structure": {"cell": {"a": 3.144, "b": 8.676, "c": 5.34, "beta": 106.38}, "sites": [["Zr", "2e", 0.0821, 0.25, 0.1643], ["Nb", "4f", 0.3603, 0.0494, 0.7303], ["Co", "2e", 0.7889, 0.25, 0.5812]], "relaxed_in": "r²SCAN", "starting_structure": "a calculated one from the Alexandria database"}, "values": {"plasma_frequency_eV": 3.58, "rms_fermi_velocity_1e5_m_per_s": 2.96, "resistivity_times_mean_free_path_1e-16_ohm_m2": 12.2, "lowest_plasma_frequency_eV": 2.64, "highest_plasma_frequency_eV": 4.91, "resistivity_times_mean_free_path_along_best_axis_1e-16_ohm_m2": 6.88, "resistivity_times_mean_free_path_along_worst_axis_1e-16_ohm_m2": 21.8}, "ground_state": {"method": "r²SCAN", "program": "dft", "energy_above_hull_meV_per_atom": 144, "magnetic_order": "none"}, "notes_on_the_results": {"notes": ["The plasma frequency is 4.91 eV along a, 2.71 normal to the ab plane and 2.64 along b, with a root mean square of 3.58. On their own k-mesh, these sums have 0.98 states per eV and atom at the Fermi level.", "The resistivity times λ is 6.88 × 10⁻¹⁶ Ω m² along a, 18.2 normal to the ab plane and 21.8 along b, with a harmonic mean of 12.2.", "The remaining notes are on the crystal's structure and ground state.", "The crystal's structure is within 0.1 Å of space group Cmcm."]}, "run_times": {"this_property": ["r²SCAN single point with band energies, 5 runs (8 atoms, 324 k-points): from 11 s (bands at 178 k-points) to 24 s (bands at 1,164 k-points) on 16 vCPUs (AMD EPYC), summing to 79 s.", "BoltzTraP2, band interpolation and Boltzmann transport, 3 runs (8 atoms, 8 bands): from 4 s (178 irreducible k-points) to 11 s (1,164 irreducible k-points) on 4 vCPUs (AMD EPYC), summing to 21 s.", "Together these used 22 vCPU-minutes."]}}